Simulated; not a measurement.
{"formula": "La3Ni8In", "space_group": "R3m", "property": "Bader charges", "method": {"name": "r²SCAN, with Bader's analysis of the density", "program": "our DFT code", "known_error": "In our tests on over 100 crystals, our DFT code's and VASP's mean charges of an element differed by 0.01 e in the median, and by about 0.3 e at most, in perchlorates, where our DFT code's match a calculation with all the electrons."}, "notes": ["Sites are numbered by element in the order of the structure's list, and are given only where an element's atoms differ by 0.05 e or more.", "A Bader charge is not an oxidation state: in a salt it's usually smaller, and in an alloy it also counts how the atoms share the space.", "Our own script averages the atoms' charges, and gives any maximum of the density on a bond between two like atoms of a non-metal or metalloid to those atoms.", "Electrons between the atoms, as in an electride, count as an atom's unless the density has a maximum there."], "values": {"mean_charges_e": {"La": 1.17, "Ni": -0.47, "In": 0.22}, "charges_of_unlike_sites_e": {"La1": 1.21, "La2": 1.14, "La3": 1.16, "Ni1": -0.38, "Ni2": -0.55, "Ni3": -0.45, "Ni4": -0.49}, "mean_basin_volumes_Å3": {"La": 19.1, "Ni": 14.1, "In": 18.1}}, "structure": {"cell": {"a": 5.089, "c": 25.179}, "sites": [["La", "3a", 0, 0, 0], ["La", "3a", 0, 0, 0.1261], ["La", "3a", 0, 0, 0.5067], ["Ni", "3a", 0, 0, 0.3138], ["Ni", "3a", 0, 0, 0.8146], ["Ni", "9b", 0.1668, 0.8332, 0.9002], ["Ni", "9b", 0.1685, 0.8315, 0.3959], ["In", "3a", 0, 0, 0.6293]], "relaxed_in": "r²SCAN", "starting_structure": "a calculated one from the Alexandria database"}, "ground_state": {"method": "r²SCAN", "program": "our DFT code", "energy_above_hull_meV_per_atom": 65, "magnetic_order": "none"}, "run_times": {"this_property": ["Our DFT code, r²SCAN single point with Bader charges (12 atoms, 500 k-points): 1.7 min on 4 vCPUs (Intel Xeon)."]}}